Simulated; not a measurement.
{"series": "Loss of PMe3 from MH3(PMe3) as a neutral molecule, in the gas", "what_changes": "the central atom, M", "about": "These values are gathered from the members' own records, and the series may have further members that aren't given here. A pair of members is compared in the methods that have both. The methods disagree on it if two put it in opposite orders, each by more than any stated margin, and it's otherwise too close to tell if one is within that margin. Signs are counted likewise. A percentage is null where the mean size is within the margin. Agreement between methods doesn't show that they're right.", "quantities": [{"quantity": "the reaction's enthalpy at 298 K, in kJ/mol", "methods_and_checks": ["Single points, in Gaussian bases, on PBE0-D3(BJ) structures, with shared vibrational and spin–orbit terms. CCSD(T) is in a triple-zeta basis, with MP2's correction to quadruple zeta. A member may never have been made. The check that follows covers only the members that are marked as within it. On 25 measured binding enthalpies of neutral ligands (mostly CO on transition metals, and amines and ethers on group 13), ωB97M-V is off by a mean of 13 kJ/mol (12%), and misses the marks that were set beforehand."], "members": [{"member": "BH3(PMe3)", "note": "It's within the check.", "ωB97M-V": 162.6, "PBE0-D3(BJ)": 186.6, "r²SCAN-D4": 184.7, "ωB97M(2)": 162.6, "CCSD(T)": 156.2}, {"member": "AlH3(PMe3)", "note": "It's within the check.", "ωB97M-V": 105.4, "PBE0-D3(BJ)": 122.3, "r²SCAN-D4": 121.5, "ωB97M(2)": 105.2, "CCSD(T)": 105.0}, {"member": "GaH3(PMe3)", "note": "It's within the check.", "ωB97M-V": 93.0, "PBE0-D3(BJ)": 107.3, "r²SCAN-D4": 110.1, "ωB97M(2)": 97.7, "CCSD(T)": 97.2}, {"member": "InH3(PMe3)", "note": "It's within the check.", "ωB97M-V": 81.2, "PBE0-D3(BJ)": 90.9, "r²SCAN-D4": 91.0, "ωB97M(2)": 85.0, "CCSD(T)": 82.3}], "agreement": {"margin": 4.0, "all methods": {"on_each_member's_sign": {"agree": 4, "disagree": 0}, "on_each_pair's_order": {"agree": 6, "disagree": 0}}, "PBE0-D3(BJ) against ωB97M-V": {"on_each_member's_sign": {"agree": 4, "disagree": 0}, "on_each_pair's_order": {"agree": 6, "disagree": 0}, "mean_difference": 16.2, "mean_absolute_difference_as_percent_of_the_mean_size": 14.7, "mean_absolute_difference_in_changes_between_members_as_percent_of_their_mean_size": 17.7}, "r²SCAN-D4 against ωB97M-V": {"on_each_member's_sign": {"agree": 4, "disagree": 0}, "on_each_pair's_order": {"agree": 6, "disagree": 0}, "mean_difference": 16.3, "mean_absolute_difference_as_percent_of_the_mean_size": 14.7, "mean_absolute_difference_in_changes_between_members_as_percent_of_their_mean_size": 14.8}, "ωB97M(2) against ωB97M-V": {"on_each_member's_sign": {"agree": 4, "disagree": 0}, "on_each_pair's_order": {"agree": 6, "disagree": 0}, "mean_difference": 2.07, "mean_absolute_difference_as_percent_of_the_mean_size": 2.0, "mean_absolute_difference_in_changes_between_members_as_percent_of_their_mean_size": 7.2}, "CCSD(T) against ωB97M-V": {"on_each_member's_sign": {"agree": 4, "disagree": 0}, "on_each_pair's_order": {"agree": 6, "disagree": 0}, "mean_difference": -0.375, "mean_absolute_difference_as_percent_of_the_mean_size": 2.7, "mean_absolute_difference_in_changes_between_members_as_percent_of_their_mean_size": 13.0}}}, {"quantity": "the length of the bond that breaks, in Å", "methods_and_checks": ["Relaxed in PBE0-D3(BJ), in the DFT code. On 33 measured gas-phase bond lengths, PBE0-D3(BJ) is off by a mean of 0.009 Å (0.5%), and passes the marks that were set beforehand."], "members": [{"member": "BH3(PMe3)", "PBE0-D3(BJ)": 1.893}, {"member": "AlH3(PMe3)", "PBE0-D3(BJ)": 2.445}, {"member": "GaH3(PMe3)", "PBE0-D3(BJ)": 2.427}, {"member": "InH3(PMe3)", "PBE0-D3(BJ)": 2.665}]}]}